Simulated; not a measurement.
{"formula": "Mg2RuH6", "space_group": "Fm-3m", "property": "phonon spectrum", "method": {"name": "harmonic phonons by finite displacements in r²SCAN", "program": "Our DFT code for the forces and phonopy 4.13 for the interpolation, with our own scripts for the force constants and sums", "known_error": "In our tests of r²SCAN, 11 of 136 crystals with a measured structure had an imaginary mode, and in 7 crystals whose lowest mode was at 20i to 73i cm⁻¹, VASP's lay within 9 cm⁻¹ of it."}, "notes": ["The force constants are from frozen waves at 11 distinct wavevectors, on a superlattice that is at least 22 Å across.", "The LO–TO splitting is from Born charges and ε∞ found by perturbation theory in our DFT code with r²SCAN.", "The zone's boundary is listed only where a wave doubles the cell.", "The dispersion's lines are in the reciprocal axes of the conventional cell, and run from Γ up to the wave that doubles the primitive cell. A point with * is interpolated, which is least sure for the lowest branches, and can make a real mode imaginary. At ζ = 0 the longitudinal modes have their shift for that direction.", "A negative frequency is an imaginary one.", "The remaining notes are on the crystal's structure and ground state.", "The gap in r²SCAN is typically 20 to 30% too narrow, by our tests."], "caution": "Some of these results are doubtful; see the notes after them.", "values": {"has_imaginary_modes": true, "most_imaginary_frequency_cm-1": -212, "most_imaginary_at": "Γ", "highest_frequency_cm-1": 2053, "optical_frequencies_at_gamma_cm-1": [-212, -212, -212, 178, 178, 178, 214, 214, 214, 771, 771, 771, 847, 847, 847, 852, 852, 852, 1802, 1802, 1802, 1986, 1986, 2048], "frequencies_at_zone_boundary_cm-1": {"X": [-192, 148, 151, 151, 157, 157, 218, 237, 237, 354, 466, 466, 733, 758, 758, 778, 778, 810, 834, 834, 846, 1793, 1797, 1797, 1991, 2002, 2053], "L": [114, 114, 196, 196, 197, 199, 199, 237, 284, 289, 321, 321, 724, 760, 760, 811, 811, 820, 827, 827, 870, 1754, 1754, 1888, 2011, 2011, 2017]}, "dispersion_cm-1": {"(ζ, 0, 0)": {"ζ = 0": [-212, -212, -212, 0, 0, 0, 178, 178, 214, 214, 214, 327, 771, 771, 771, 847, 847, 847, 852, 852, 859, 1802, 1802, 1841, 1986, 1986, 2048], "ζ = 1/2": [-202, 93, 93, 154, 173, 173, 184, 225, 225, 283, 283, 339, 752, 765, 765, 817, 817, 838, 844, 844, 845, 1799, 1799, 1815, 1989, 2015, 2036], "ζ = 1": [-192, 148, 151, 151, 157, 157, 218, 237, 237, 354, 466, 466, 733, 758, 758, 778, 778, 810, 834, 834, 846, 1793, 1797, 1797, 1991, 2002, 2053]}, "(ζ, ζ, 0)": {"ζ = 0": [-212, -212, -212, 0, 0, 0, 178, 178, 214, 214, 214, 327, 771, 771, 771, 847, 847, 847, 852, 852, 859, 1802, 1802, 1841, 1986, 1986, 2048], "ζ = 1/2": [120, 127, 176, 179, 185, 197, 207, 244, 280, 292, 305, 311, 738, 759, 773, 811, 815, 815, 816, 838, 856, 1753, 1798, 1845, 2011, 2015, 2021], "ζ = 1": [-192, 148, 151, 151, 157, 157, 218, 237, 237, 354, 466, 466, 733, 758, 758, 778, 778, 810, 834, 834, 846, 1793, 1797, 1797, 1991, 2002, 2053]}, "(ζ, ζ, ζ)": {"ζ = 0": [-212, -212, -212, 0, 0, 0, 178, 178, 214, 214, 214, 327, 771, 771, 771, 847, 847, 847, 852, 852, 859, 1802, 1802, 1841, 1986, 1986, 2048], "ζ = 1/4*": [78, 78, 129, 134, 149, 149, 187, 187, 211, 211, 220, 313, 750, 769, 769, 829, 829, 831, 840, 840, 866, 1777, 1777, 1863, 2000, 2000, 2035], "ζ = 1/2": [114, 114, 196, 196, 197, 199, 199, 237, 284, 289, 321, 321, 724, 760, 760, 811, 811, 820, 827, 827, 870, 1754, 1754, 1888, 2011, 2011, 2017]}}, "density_of_states": {"bin_width_cm-1": 200, "percent_of_modes": [22, 20, 2, 14, 20, 0, 0, 0, 7, 5, 9], "percent_imaginary": 1.3}, "mean_frequency_cm-1": null, "zero_point_energy_meV_per_atom": null, "vibrational_entropy_J_per_K_mol_atoms": null, "isochoric_heat_capacity_J_per_K_mol_atoms": null}, "structure": {"cell": {"a": 6.605}, "sites": [["Mg", "8c", 0.25, 0.25, 0.25], ["Ru", "4a", 0, 0, 0], ["H", "24e", 0.2526, 0, 0]], "relaxed_in": "r²SCAN", "starting_structure": "a calculated one from the Materials Project"}, "ground_state": {"method": "r²SCAN", "program": "our DFT code", "energy_above_hull_meV_per_atom": 0, "magnetic_order": "none"}, "notes_on_the_results": {"notes": ["There are imaginary modes at 5 of the 11 wavevectors that were calculated. The lowest calculated mode is 212i cm⁻¹ at Γ. It has 100% of its kinetic energy on H. H moves furthest. So the crystal would distort at 0 K, unless zero-point motion prevents it. Heat can make such a structure stable, which harmonic phonons can't show.", "The optical frequencies at Γ are without the shift of the longitudinal modes, which takes none above the highest.", "The sums over the modes don't count as values, since they need every mode to be real. With every imaginary mode, which is 1.3% of all, taken as a real one of the same size, the sums over the zone give a mean frequency of 787 cm⁻¹, a zero-point energy of 146.3 meV per atom, and at 298 K an entropy of 13.0 and a heat capacity of 12.8 J/(K·mol of atoms). The lowest gap in the spectrum runs from 467 to 724 cm⁻¹."]}, "run_times": {"this_property": ["Our DFT code, r²SCAN single point, 12 runs: from 7 s (9 atoms, 128 k-points) to 19 s (18 atoms, 64 k-points) on 4 vCPUs (AMD EPYC), summing to 2.9 min.", "Our DFT code, r²SCAN single point, 44 runs: from 7 s (36 atoms, 32 k-points) to 19 s (72 atoms, 16 k-points) on 16 vCPUs, summing to 9.7 min.", "Our DFT code, r²SCAN DFPT permittivity and Born charges with their ground state (9 atoms, 5×5×5 k-mesh, further k-points of its own for the field's response): 16 s on 4 vCPUs (AMD EPYC).", "phonopy, phonon spectrum and thermal properties from given force constants (9 atoms): 4 s on 4 vCPUs (AMD EPYC).", "phonopy, phonon density of states from given force constants (9 atoms): 9 s on 4 vCPUs (AMD EPYC).", "phonopy, phonon dispersion from given force constants (9 atoms): 3 s on 4 vCPUs (AMD EPYC).", "Together these used 2.8 vCPU-hours."]}}